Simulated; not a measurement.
{"conductor": "RuAl (CsCl type)", "fault": "a fault with a vector of about [0.63 -0.63 0.5], which began as the antiphase boundary on (1 1 0), with the vector 1/2[1 -1 1]", "series": ["Planar faults in RuAl (CsCl type)", "The antiphase boundary on (1 1 0), with the vector 1/2[1 -1 1], in CsCl type conductors"], "method_of_the_energies": "Plane-wave PAW DFT in our DFT code, at 0 K, without vibrations or spin–orbit coupling. The periodic cell has 36 atoms, and two faults about 19 Å apart, which an inversion makes alike. r²SCAN relaxed its atoms (to 0.015 eV/Å, on a coarser mesh, and without the program's test for saddles) and its third vector. The energies are single points on a mesh of 948 k-points in the whole zone, in 2 layers along the normal, with a Gaussian smearing of 0.15 eV extrapolated to none, and with the search for lower electronic states on. Those in PBEsol and RPBE are on r²SCAN's structures, scaled evenly to each method's own bulk volume. The plane waves fade out smoothly around 450 eV in r²SCAN, 450 eV in PBEsol and 450 eV in RPBE. The fault's energy is the excess over the perfect crystal, on the same k-points in the plane, so that much of their error cancels.", "method_of_the_resistance": "Landauer transmission at zero bias between two semi-infinite perfect crystals, from plane-wave PAW DFT in our DFT code, in r²SCAN, PBEsol and LAK (the meta-GGA of Lebeda, Aschebrock and Kümmel), all on one structure. The junction's potential comes from a slab of 48 atoms, with about 15 Å or more of each crystal, k-points that span 38 Å or more, a Gaussian smearing of 0.1 eV and no search for lower electronic states. The program then solved that slab again with Fermi–Dirac occupations at 300 K, on k-points that it chose for an error of 2% in the resistance (468 inequivalent ones in r²SCAN, where the table of runs counts the first run's). Each crystal's potential comes from a bulk run of its own. The plane waves fade out smoothly around 450 eV in r²SCAN, 360 eV in PBEsol and 570 eV in LAK. The conductance per area, G, is averaged over the electrons' energies at 300 K, with the atoms at rest, and is summed over 935 inequivalent k-points in r²SCAN, which the program refined. With G₁ and G₂ the perfect crystals' ballistic conductances, the specific resistance is 1/G − (1/G₁ + 1/G₂)/2, a formula that takes the arriving electrons' directions to be randomised. 1 fΩ m² is 10⁻¹⁵ Ω m². The junction is one fault of the periodic cell, cut midway to the next on each side, and not relaxed again.", "structure_found_by": "The crystal above a plane was moved by the vector. r²SCAN relaxed that from a shaken start, in its smallest repeat. So it's the sharp fault, with no search for a wider or rebuilt one.", "tests": "For four faults in Cu, Ru and NiAl, a cell about 1.5 times as long, on finer meshes, changed the energy by under 1% and the resistance by under 3%. On 15 ordered grain boundaries in 11 conductors, 25 Å of each crystal in the slab changed the resistance by at most 0.5%. As a second code, SIESTA with TBtrans repeated 21 of our smaller general boundaries and faults in PBEsol, on the same structures and by the same formula. Of those, 9 had guests, and all were drawn at random. Our DFT code's whole resistance differed from SIESTA's by a median 0.9%, and by at most 19%.", "lab_check": "We found no usable measurement of the resistance of a boundary or fault in such a compound. On elemental metals' clean boundaries this method missed its lab check, as in earlier studies, since real polycrystals resisted up to several times as much. These energies haven't been compared with measurements.", "geometry": {"r²SCAN_lattice_constants_A": [2.983, 2.983, 2.983], "further_slide_as_it_relaxed_A": 0.6}, "doubts": ["Some of these results are doubtful; see the notes after them."], "energy_J_m2": {"r²SCAN": 0.612, "PBEsol": 0.595, "RPBE": 0.559}, "resistance": {"r²SCAN": {"specific_resistance_fOhm_m2": 1.69, "conductance_per_fOhm_m2": 0.4131, "perfect_crystal's_ballistic_conductance_per_fOhm_m2": 1.37, "percent_of_channels_reflected": 69.8, "program's_estimate_of_the_k_sum's_error_in_the_conductance_percent": 1.6}, "PBEsol": {"specific_resistance_fOhm_m2": 1.57, "conductance_per_fOhm_m2": 0.4347, "perfect_crystal's_ballistic_conductance_per_fOhm_m2": 1.37, "percent_of_channels_reflected": 68.2, "program's_estimate_of_the_k_sum's_error_in_the_conductance_percent": 1.6}, "LAK": {"specific_resistance_fOhm_m2": 1.82, "conductance_per_fOhm_m2": 0.3909, "perfect_crystal's_ballistic_conductance_per_fOhm_m2": 1.36, "percent_of_channels_reflected": 71.2, "program's_estimate_of_the_k_sum's_error_in_the_conductance_percent": 1.5}}, "its_range_across_methods_as_percent_of_their_mean": 14.9, "resistivity_that_one_such_fault_across_a_line_every_10_nm_would_add_uOhm_cm": {"r²SCAN": 16.9, "PBEsol": 15.7, "LAK": 18.2}, "copper_by_the_same_methods": {"of": "the mean of six asymmetric high-angle grain boundaries", "specific_resistance_fOhm_m2": {"r²SCAN": 0.185, "PBEsol": 0.184, "LAK": 0.19}, "this_one's_over_that": {"r²SCAN": 9.1, "PBEsol": 8.5, "LAK": 9.6}}, "the_fault": {"about": "In r²SCAN, against the perfect crystal with as many atoms. An atom is disturbed if its dozen or so nearest neighbours lie, as a root mean square, over 0.26 Å from their places on either side, where one of the wrong element counts as missing.", "repeat's_area_A2": 12.6, "excess_volume_A3_per_A2": 0.17, "disturbed_atoms_per_nm2": 31.8, "thickness_of_their_layer_A": 2.4, "change_in_pairs_within_2.78_A_per_nm2": {"Al–Al": 0.0, "Al–Ru": -15.9, "Ru–Ru": 15.9}, "shortest_distances_A": {"Al–Al": {"here": 2.88, "in_the_bulk": 2.98}, "Al–Ru": {"here": 2.53, "in_the_bulk": 2.58}, "Ru–Ru": {"here": 2.63, "in_the_bulk": 2.98}}, "roomiest_hole's_distance_to_its_atoms_A": {"here": 1.8, "in_the_bulk": 1.67}}, "structure": {"repeat_in_the_plane_A": [[2.983, 0.0, 0.0], [0.0, 4.2186, 0.0]], "lower_crystal": {"fills_the_heights_below_A": -1.055, "vectors_A": [[-2.983, 0.0, 0.0], [0.0, -4.2186, 0.0], [0.0, 2.1093, 2.1093]], "atoms_A": [["Ru", 2.983, 2.109, -2.109], ["Al", 1.491, 2.109, 0.0]]}, "atoms_between_A": [["Al", 1.492, 2.109, 0.0], ["Ru", 0.0, 0.0, 0.0], ["Ru", 0.0, 2.111, 2.107], ["Al", 1.492, 0.001, 2.112], ["Ru", 0.0, -0.005, 4.216], ["Al", 1.492, 2.106, 4.222], ["Al", 1.492, 0.005, 6.314], ["Ru", 0.0, 2.112, 6.338], ["Al", 1.492, 2.079, 8.375], ["Ru", 0.0, 4.201, 8.53], ["Ru", 1.492, 3.672, 10.628], ["Al", 0.001, 1.576, 10.783], ["Ru", 1.492, 1.542, 12.82], ["Al", 0.001, 3.649, 12.844], ["Al", 0.001, 1.548, 14.937], ["Ru", 1.492, 3.659, 14.942], ["Al", 0.001, 3.654, 17.046], ["Ru", 1.492, 1.543, 17.052], ["Al", 0.001, 1.545, 19.158], ["Ru", 1.492, 3.654, 19.158]], "upper_crystal": {"fills_the_heights_above_A": 20.213, "vectors_A": [[-2.983, 0.0, 0.0], [0.0, -4.2186, 0.0], [0.0, 2.1093, 2.1093]], "atoms_A": [["Ru", 1.492, 1.545, 17.049], ["Al", 0.001, 1.545, 19.158]]}}, "notes_on_the_results": {"doubts": ["Its two sides slid by a further 0.6 Å, so its vector is now about [0.63 -0.63 0.5] in the conventional cell's three vectors, and its values aren't those of the ideal antiphase boundary."]}, "run_times": ["r²SCAN relaxation of the bulk, in our DFT code (2 atoms): 8 s on 16 vCPUs (AMD EPYC).", "r²SCAN relaxation of the faulted cell, in our DFT code (36 atoms): 11 s on one H200.", "r²SCAN single points of the grains' perfect crystals, in our DFT code, 2 runs (2 atoms): 11 to 18 s each on one H200.", "r²SCAN single point of the bicrystal, in our DFT code (36 atoms): 27 s on one H200.", "PBEsol relaxation of the bulk, in our DFT code (2 atoms): 6 s on 16 vCPUs (AMD EPYC).", "PBEsol single point of the bicrystal, in our DFT code (36 atoms): 19 s on one H200.", "PBEsol single points of the grains' perfect crystals, in our DFT code (2 atoms): 12 s on one H200.", "RPBE relaxation of the bulk, in our DFT code (2 atoms): 6 s on 16 vCPUs (AMD EPYC).", "RPBE single point of the bicrystal, in our DFT code (36 atoms): 19 s on one H200.", "RPBE single points of the grains' perfect crystals, in our DFT code (2 atoms): 24 s on one H200.", "r²SCAN transmission in our DFT code (48 atoms): 53 s on one H100.", "PBEsol transmission in our DFT code (48 atoms): 43 s on one H200.", "LAK transmission in our DFT code (48 atoms): 61 s on one H200."]}